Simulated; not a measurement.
{"fragment": "CCHO", "formula": "C2HO", "face": "Ir(211)", "about": "Part of a network of reactions for the thermal atomic layer deposition of Ir on itself. The slab was cut from the crystal at rev-vdW-DF2's lattice (a = 3.859 Å), and is 8.5 Å thick, with its lowest 50% of atoms held. It has (111) terraces three atoms wide, between (100) steps. In rev-vdW-DF2's tests of this slab with Cl, CO and an adatom, a finer k-mesh than the energies' moved an energy of adsorption by up to 0.008 eV (0.4%), a wider cell (where the site was the same) by 0.009 eV (0.5%), and more held layers by 0.02 eV (1.2%), where the percentages are of those energies' mean size.", "method": "Plane-wave PAW DFT. rev-vdW-DF2 made the structures and vibrations, from starts that learned potentials proposed, and r²SCAN+rVV10, optB88-vdW and RPBE are single points on those structures. optB88-vdW is close kin to rev-vdW-DF2, so their agreement shows little, and RPBE has no dispersion, so it binds large fragments too weakly. A star marks what is adsorbed. Each fragment is alone in its cell on a clean face, where a film that grows is crowded and rough. Energies are electronic, with no zero-point energy unless they say so. The slab is Ir72, with its lowest 36 atoms held, in a cell of 1.09 nm² by 25 Å, with a dipole correction. Its k-mesh is 2×2 shifted for structures and 3×3 shifted for energies, which are extrapolated from a Gaussian smearing of 0.2 eV. Each energy had a search for lower electronic states. rev-vdW-DF2's also tested for a magnet, and the other methods have spin only where it found one. Free molecules and solids were relaxed in rev-vdW-DF2 too, in cells and meshes of their own, and each method has one cutoff for them and the slab. Atoms count as bonded within 1.22 times the sum of their covalent radii plus 0.1 Å, and hollows of different stacking aren't told apart. Wavenumbers are with the slab held still, so by the reduced mass the stretch of a bond to one of its atoms is too low, by up to about half where that atom is much the lighter.", "search": "The learned potential PET-MAD relaxed 112 starts, which were made by docking it at random sites. It then tried 64 changes to the lowest. Another learned potential relaxed 144 more starts. DFT relaxed 5 of the proposed structures.", "known_errors": ["Against 9 binding energies of H, O and small molecules on Ru, Rh and Ir, derived from measurements, the mean absolute error was 0.33 eV (29% of the mean size) in rev-vdW-DF2, 0.49 (43%) in r²SCAN+rVV10, 0.33 (29%) in optB88-vdW and 0.29 (25%) in RPBE. In rev-vdW-DF2, all of them were too strong. RPBE's error is mostly that of NH₃ and two alkanes, which it binds too weakly or not at all. In rev-vdW-DF2, 7 differences between them of over 0.2 eV (0.61 on average) were 25% off, and 100% had the right sign. So rev-vdW-DF2 missed our pass mark (0.2 eV and 25%, with differences under 50% off and 85% right in sign). Trends between faces are barely tested. No measured case had a halogen, a precursor or a large ligand, or was on Mo or a compound.", "A random 75 early fragments were searched again, about three times as hard and from another seed. In rev-vdW-DF2 that found a state over 0.1 eV lower (3% of a mean formation energy) in 6 of them, by at most 0.8 eV. The larger ones among them had had about 50 to 65 starts on PET-MAD, where later ones have 112."], "first_starts_that_became_something_else_on_PET-MAD": {"CCO* + H*": 2}, "formation_energy_eV": {"reaction": "2 CH4(g) + H2O(g) → CCHO* + 4.5 H2(g)", "rev-vdW-DF2": 2.06, "r²SCAN+rVV10": 2.2, "optB88-vdW": 2.14, "RPBE": 3.15, "range": "1.09 eV, 46% of their mean size (0.14 eV without RPBE)", "signs": "agree"}, "in_rev-vdW-DF2": {"bonded": "C to 4 Ir; O to 1 Ir", "bonds_to_the_slab_Å": {"C1–Ir(s)": [2.13, 2.13, 2.21, 2.22], "O4–Ir(s)": [2.15]}, "own_bonds_Å": {"C1–C2": 1.44, "C2–H3": 1.1, "C2–O4": 1.26}, "bader_charge_e": -0.57, "bader_charges_e": {"C1": -0.44, "C2": 0.82, "H3": 0.09, "O4": -1.03}, "work_function_eV": {"clean": 5.53, "with_it": 5.26}, "d_band_centre_of_the_bonded_atoms_when_clean_eV": -2.1, "largest_move_of_a_slab_atom_Å": 0.11, "wavenumbers_cm-1": "145 261 280 308 339 357 712 894 1113 1297 1427 2969", "poses_and_their_eV_above_it_on_the_structures_mesh": [["C to 4 Ir; O to 1 Ir", 0.0], ["C to 3 Ir; C to 1 Ir; O to 2 Ir", 0.09], ["C to 3 Ir; O to 1 Ir", 0.09], ["C to 3 Ir; C to 1 Ir; O to 1 Ir", 0.11]], "structure_Å": "C1 0.00 0.00 0.27; C2 0.55 0.67 1.42; H3 0.27 0.34 2.43; O4 1.35 1.65 1.34; Ir(s) -0.61 1.40 -1.34; Ir(s) 1.49 -0.32 -1.34; Ir(s) 0.03 -2.11 0.01; Ir(s) -2.07 -0.39 0.01; Ir(s) 1.87 2.29 -0.63"}, "run_times": ["a search for a fragment's poses with the learned potential PET-MAD (76 atoms): 423 s on 16 vCPUs (AMD EPYC).", "relaxations with a learned potential, and not DFT (76 atoms): 18 s on one shared H100.", "rev-vdW-DF2 relaxation of a slab, 6 runs (72 to 76 atoms): 37 to 318 s each on 16 vCPUs (AMD EPYC, Intel Xeon).", "rev-vdW-DF2 single point on a slab, with a search for lower electronic states, 4 runs (72 to 76 atoms): 23 to 414 s each on 16 vCPUs (AMD EPYC).", "r²SCAN+rVV10 single point on a slab, with a search for lower electronic states, 2 runs (72 to 76 atoms): 120 to 186 s each on 16 vCPUs (AMD EPYC).", "optB88-vdW single point on a slab, with a search for lower electronic states, 2 runs (72 to 76 atoms): 48 to 73 s each on 16 vCPUs (AMD EPYC).", "RPBE single point on a slab, with a search for lower electronic states, 2 runs (72 to 76 atoms): 37 to 340 s each on 16 vCPUs (AMD EPYC, Intel Xeon).", "rev-vdW-DF2 force constants of an adsorbate by finite differences in the DFT code (76 atoms): 388 s on 16 vCPUs (AMD EPYC)."]}